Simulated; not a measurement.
{"formula": "WCo", "space_group": "P6_3/mmc", "property": "optical response and colour of a metal", "method": {"name": "r²SCAN", "program": "dft", "known_error": "In our tests on 21 metals, its reflectance near 633 nm missed the measured one by 4 percentage points in the median, but by 19 to 28 in copper, TiN and AuAl₂, and in an earlier test by 38 in VN."}, "notes": ["The spectrum is that of independent particles, without local fields or spin–orbit coupling. The free electrons' damping isn't calculated, but taken as 0.1 eV. The transitions between bands are smeared by 0.1 eV, and their lifetimes, which would smooth peaks and dips, are left out.", "A reflectance is a flat surface's at normal incidence, and the colour is that of its mirror reflection in daylight. They and ε are means over polarisations. The film is free-standing and has that mean ε, and the sunlight is AM1.5G. The sphere is far smaller than the wavelength, and a value for a range is a mean over photon energy.", "These are the figures of the magnetic order that is given, and can change much with that order. The plasma energy and colour can be far off if the moments are false.", "The lowest plasmon is taken as the first energy at which ε₁ rises through zero with an ε₂ under 2, or under 5 if that zero is sharp. The strongest peak of energy loss can lie far higher. Over 8 eV ε₁ often grazes zero, so the plasmon can be many eV wide, and another zero could have counted. Its energy hasn't been tested against measurement.", "The remaining notes are on the crystal's structure and ground state.", "r²SCAN puts the magnetic metals Cr, Fe and Co too low in energy beside many of their compounds, so one that has been made can seem unstable, most of all where that element is among its competing phases."], "caution": "The crystal's structure or ground state is in some doubt; see the notes after the results.", "values": {"unscreened_plasma_energy_of_free_electrons_eV": 2.16, "least_unscreened_plasma_energy_over_polarisations_eV": 1.99, "polarisation_of_plasmon_and_onset": "across c", "lowest_plasmon_eV": 10.61, "interband_onset_eV": null, "reflectance_percent": {"450 nm": 59, "550 nm": 56, "633 nm": 58, "650 nm": 59}, "permittivity_at_633_nm": {"ε1": 3.2, "ε2": 30}, "interband_ε2": {"0.5 eV": 96, "0.75 eV": 77, "1 eV": 57, "1.25 eV": 47, "1.5 eV": 41, "2 eV": 29, "3 eV": 25, "5 eV": 13}, "colour_CIELAB": {"L*": 80, "a*": 1, "b*": -1, "C*": 2}, "sunlight_absorbed_by_an_opaque_piece_percent": 38, "daylight_through_a_10_nm_film_percent": 14, "width_of_hyperbolic_range_eV": 0.0, "absorption_of_a_small_sphere_in_water_um2_per_um3": {"400 to 700 nm": 8.8, "700 to 1350 nm": 3.1}, "mean_interband_ε2_from_800_to_2500_nm": 61}, "structure": {"cell": {"a": 4.819, "c": 7.713}, "sites": [["W", "2a", 0, 0, 0], ["W", "4f", "1/3", "2/3", 0.0741], ["Co", "6h", 0.8249, 0.6498, 0.25]], "relaxed_in": "r²SCAN", "starting_structure": "a calculated one from the Open Quantum Materials Database"}, "ground_state": {"method": "r²SCAN", "program": "dft", "energy_above_hull_meV_per_atom": 137, "magnetic_order": "antiferromagnetic", "kind_of_order_is_decided_in_this_method": false}, "notes_on_the_results": {"notes": ["The free electrons' plasma energy is 2.16 eV (2.2 across c and 2.0 along c). The plasmon is given for light polarised across c, where the crystal conducts best. That polarisation's ε₁ first rises through zero at 1.37 eV, but with an ε₂ of 40 that is too damped to count as a plasmon. The lowest zero that is sharp, or has little loss, is the plasmon at 10.61 eV.", "For light polarised across c, the ε₂ of the transitions between bands is already over 1 at 0.3 eV, the lowest energy that is looked at, so no onset is given. A clear window, in which it stays under 1 just above the plasmon, is looked for only where the plasmon lies under 5 eV.", "The absorption of a small sphere of it in water has no strong, clear peak between 0.5 and 5 eV, but rises to 40 μm² per μm³ by 5 eV. The sphere's plasmon needs ε₁ near −3.5 and a small ε₂.", "From 3.28 eV to 3.66 eV, ε₁ is negative for one polarisation and positive for another, and that is the widest of several such stretches. But to count as hyperbolic it has to be larger in size than ε₂ in both, and no such range is 0.05 eV wide. Within that stretch it comes nearest at 3.48 eV, where ε is 1.3 + 21i across c and −2.0 + 25i along c.", "The remaining notes are on the crystal's structure and ground state.", "Another structure of this formula, one built by analogy with a form of MoCo, in space group R-3m, lies 40 meV per atom below the crystal.", "The magnetic order is undecided, since the lowest states are too close to rank with confidence. DFT often gives a metal weak moments that the real one lacks, so this one's may not be real."]}, "run_times": {"this_property": ["r²SCAN single point with independent-particle optics (12 atoms, 700 k-points, 206 bands, k·p interpolation between the k-points, spin-polarised): 93 s on 16 vCPUs (Intel Xeon)."]}}